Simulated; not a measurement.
{"formula": "CrSb2", "space_group": "Pnnm", "property": "relaxed structure and ground state", "method": {"name": "LDA", "program": "dft", "in_general": "The crystal is relaxed with density functional theory in a plane-wave PAW code, using LDA, the local density approximation, with spin. DFT starts from a learned potential's guess (PET-MAD or PET-OMat) where that lies near the starting structure, and from the starting structure too where the guess goes far. A few collinear magnetic orders are tried wherever a moment survives, and the relaxation keeps the starting symmetry unless such an order lowers it. All this is at 0 K, for perfectly ordered crystals, without zero-point energy, spin–orbit coupling, a Hubbard U or long-range dispersion forces.", "caveats": ["Its PAW files were made for PBE, and in tests two programs' LDA formation energies typically differed by 0.01 eV per atom, and by 0.02 in oxides."]}, "structure": {"cell": {"a": 5.9, "b": 6.712, "c": 3.208}, "sites": [["Cr", "2a", 0, 0, 0], ["Sb", "4g", 0.1856, 0.3608, 0]], "relaxed_in": "LDA", "starting_structure": "a measured one from the Crystallography Open Database", "before_relaxation": {"space_group": "Pnnm", "cell": {"a": 6.027, "b": 6.874, "c": 3.272}, "sites": [["Cr", "2a", 0, 0, 0], ["Sb", "4g", 0.1764, 0.3638, 0]]}}, "values": {"volume_Å3_per_atom": 21.17, "density_g_per_cm3": 7.73, "formation_energy_eV_per_atom": 0.124, "band_gap_eV": 0.05, "least_direct_gap_eV": 0.25, "magnetic_order": "antiferromagnetic", "net_spin_moment_μB_per_formula_unit": 0.0, "largest_atomic_spin_moment_μB": 2.2}, "measured": ["Measured at an unlisted temperature: a = 6.027 Å, b = 6.874 Å and c = 3.272 Å (Acta Chemica Scandinavica A 33, 469, 1979; COD 9012573). The relaxed volume is 6.3% smaller. In the measured cell, the relaxed fractional coordinates put every atom within 0.06 Å of its measured place."], "notes_on_the_results": {"notes": ["Relaxed CrSb₂: space group Pnnm, 6 atoms in the primitive cell, 21.17 Å³ per atom, 7.73 g/cm³", "Neighbours: Cr has 6 Sb (4 at 2.62 and 2 at 2.66 Å) and 2 Cr at 3.21 Å. Sb has 3 Cr (2 at 2.62 and 1 at 2.66 Å) and 3 Sb (1 at 2.88 and 2 at 3.21 Å).", "Formation energy: 0.124 eV per atom, from bcc Cr (space group Im-3m) and rhombohedral Sb (space group R-3m).", "Magnetism: antiferromagnetic, with no net moment. Spins are opposed in all of the Cr–Cr pairs at 3.21 Å. The spins form alternating (011) layers, 2.9 Å apart. The moments within atomic spheres, whose radii are about 0.4 of each atom's shortest bond and so grow with it, are Cr ±2.20, Sb ±0.03 μB.", "This is the lowest state found from 20 collinear starts. On the structure relaxed from parallel spins, rougher runs with fewer k-points give the states these energies in meV per Cr, by the share of Cr–Cr pairs that are opposed: this order (all at 3.12 Å, none at 5.98 Å and all at 6.70 Å), −66; all at 3.12 Å, none at 5.98 Å and half at 6.70 Å, −60; all at 3.12 Å, half at 5.98 Å and all at 6.70 Å, −60; all at 3.12 Å, none at 5.98 Å and none at 6.70 Å, −59; parallel, 0. With each relaxed and with the full k-points, this state lies 94 meV per Cr below parallel spins. The list leaves out further states, from −58 up.", "This order strains the crystal by up to 0.6% and shifts atoms by up to 0.01 Å, which is averaged out in the structure above.", "Band gap (LDA): 0.05 eV, indirect. The least direct gap is 0.25 eV. That is in the zone of the magnetic cell, which is twice as large as the crystal's primitive cell and folds its bands."]}, "run_times": {"this_calculation": ["LDA single point, 25 runs: from 6 s (6 atoms, 72 k-points, spin-polarised) to 87 s (12 atoms, 128 k-points, spin-polarised, light settings) on 4 vCPUs, summing to 13 min.", "LDA single point, 10 runs (spin-polarised): from 21 s (12 atoms, 640 k-points) to 5.8 min (24 atoms, 320 k-points) on 16 vCPUs, summing to 13 min.", "LDA relaxation, 7 runs (spin-polarised): from 14 s (6 atoms, 300 k-points, 4 steps) to 4.0 min (24 atoms, 96 k-points, 7 steps) on 16 vCPUs (AMD EPYC), summing to 12 min.", "LDA single point with band energies, 3 runs (12 atoms, 640 k-points, spin-polarised): from 22 s (bands at 45 k-points) to 97 s (bands at 274 k-points) on 16 vCPUs, summing to 2.4 min.", "Together these used 8.1 vCPU-hours."]}}